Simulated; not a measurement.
{"formula": "GdRh", "space_group": "Pm-3m", "property": "relaxed structure and ground state", "method": {"name": "RPBE", "program": "dft", "in_general": "The crystal is relaxed with density functional theory in a plane-wave PAW code, using RPBE, a GGA functional, with spin. DFT starts from a learned potential's guess (PET-MAD or PET-OMat) where that lies near the starting structure, and from the starting structure too where the guess goes far. A few collinear magnetic orders are tried wherever a moment survives, and the relaxation keeps the starting symmetry unless such an order lowers it. All this is at 0 K, for perfectly ordered crystals, without zero-point energy, spin–orbit coupling, a Hubbard U or long-range dispersion forces."}, "caution": "Some of these results are doubtful; see the notes after them.", "structure": {"cell": {"a": 3.497}, "sites": [["Gd", "1a", 0, 0, 0], ["Rh", "1b", 0.5, 0.5, 0.5]], "relaxed_in": "RPBE", "starting_structure": "a measured one from the Crystallography Open Database", "before_relaxation": {"space_group": "Pm-3m", "cell": {"a": 3.435}, "sites": [["Gd", "1a", 0, 0, 0], ["Rh", "1b", 0.5, 0.5, 0.5]]}}, "values": {"volume_Å3_per_atom": 21.38, "density_g_per_cm3": 10.1, "formation_energy_eV_per_atom": -0.756, "band_gap_eV": 0.0, "magnetic_order": "ferromagnetic", "net_spin_moment_μB_per_formula_unit": 7.02, "largest_atomic_spin_moment_μB": 6.97}, "measured": ["Measured at an unlisted temperature: a = 3.435 Å (Zeitschrift für Metallkunde 64, 197, 1973; COD 1523669). The relaxed volume is 5.5% larger."], "notes_on_the_results": {"notes": ["Relaxed GdRh: space group Pm-3m, 2 atoms in the primitive cell, 21.38 Å³ per atom, 10.10 g/cm³", "Neighbours: Gd has 8 Rh at 3.03 Å and 6 Gd at 3.50 Å. Rh has 8 Gd at 3.03 Å and 6 Rh at 3.50 Å.", "Formation energy: −0.756 eV per atom, from ferromagnetic hcp Gd (space group P6_3/mmc) and fcc Rh (space group Fm-3m).", "Magnetism: undecided, since the lowest states are too close to rank with confidence. One has opposed spins and no net moment, and the results here are for another, which is ferromagnetic, with a net moment of 7.02 μB per formula unit (μ₀M = 1.912 T). The moments within atomic spheres, whose radii are about 0.4 of each atom's shortest bond and so grow with it, are Gd 6.97, Rh −0.10 μB.", "This is the lowest state found from four collinear starts. On the structure relaxed from parallel spins, rougher runs with fewer k-points give the states these energies in meV per Gd, by the share of Gd–Gd pairs that are opposed: parallel, 0; 1/3 at 3.50 Å, +0.3; 2/3 at 3.50 Å, +2.0; all at 3.50 Å, +7.4. With each relaxed and with the full k-points, the best other state lies 1.2 meV per Gd higher.", "Band gap (RPBE): none, so it is a metal. The density of states at the Fermi level, averaged over about 0.1 eV, is 0.58 per eV per atom. Its spin polarisation is 0%."]}, "run_times": {"this_calculation": ["RPBE single point, 7 runs (spin-polarised): from 2 s (2 atoms, 256 k-points) to 8 s (4 atoms, 864 k-points, light settings) on 4 vCPUs (AMD EPYC), summing to 26 s.", "RPBE relaxation, 3 runs (2 atoms, spin-polarised): from 11 s (2,000 k-points, 5 steps) to 29 s (5,488 k-points, 4 steps) on 4 vCPUs (AMD EPYC), summing to 56 s.", "RPBE relaxation (4 atoms, 2,744 k-points, spin-polarised, 4 steps): 20 s on 16 vCPUs (AMD EPYC).", "RPBE single point with band energies (2 atoms, 5,488 k-points, bands at 176 k-points, spin-polarised): 14 s on 4 vCPUs (AMD EPYC).", "Together these used 12 vCPU-minutes."]}}